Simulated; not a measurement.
{"formula": "Ti4AuSnN2", "space_group": "P-6m2", "property": "plasma frequency and Fermi velocity", "method": {"name": "r²SCAN", "program": "The DFT code and BoltzTraP2 26.3.1", "known_error": "In our tests on 28 metals, its plasma frequencies missed the measured ones by 13% in the median and were mostly too high, most of all in the magnets Fe and FeSn, at 1.7 and 2.6 times the measured."}, "notes": ["BoltzTraP2 interpolated the bands from 144 irreducible k-points. The sums over the Fermi surface are at 300 K, without spin–orbit coupling. The plasma frequency is Drude's, unscreened. All electrons are taken to have one mean free path λ, which isn't calculated. Correlations that make electrons heavier are left out."], "values": {"plasma_frequency_eV": 3.22, "rms_fermi_velocity_1e5_m_per_s": 3.52, "resistivity_times_mean_free_path_1e-16_ohm_m2": 18.8, "lowest_plasma_frequency_eV": 1.61, "highest_plasma_frequency_eV": 3.77, "resistivity_times_mean_free_path_along_best_axis_1e-16_ohm_m2": 14.0, "resistivity_times_mean_free_path_along_worst_axis_1e-16_ohm_m2": 58.8}, "structure": {"cell": {"a": 3.073, "c": 13.502}, "sites": [["Ti", "2g", 0, 0, 0.329], ["Ti", "2h", "1/3", "2/3", 0.1629], ["Au", "1a", 0, 0, 0], ["Sn", "1d", "1/3", "2/3", 0.5], ["N", "2i", "2/3", "1/3", 0.244]], "relaxed_in": "r²SCAN", "starting_structure": "a calculated one from the Open Quantum Materials Database"}, "ground_state": {"method": "r²SCAN", "program": "dft", "energy_above_hull_meV_per_atom": 25, "magnetic_order": "none"}, "notes_on_the_results": {"notes": ["The plasma frequency is 3.77 eV in the ab plane and 1.61 along c, with a root mean square of 3.22. On their own k-mesh, these sums have 0.44 states per eV and atom at the Fermi level.", "The resistivity times λ is 14.0 × 10⁻¹⁶ Ω m² in the ab plane and 58.8 along c, with a harmonic mean of 18.8."]}, "run_times": {"this_property": ["r²SCAN single point with band energies, 2 runs (8 atoms, 507 k-points): 22 s (bands at 81 k-points) and 28 s (bands at 144 k-points) on 4 vCPUs (AMD EPYC).", "r²SCAN single point with band energies (8 atoms, 507 k-points, bands at 320 k-points): 14 s on 16 vCPUs (AMD EPYC).", "BoltzTraP2, band interpolation and Boltzmann transport, 2 runs (8 atoms, 6 bands): 3 s (144 irreducible k-points) and 4 s (81 irreducible k-points) on 4 vCPUs (AMD EPYC).", "Together these used 7.5 vCPU-minutes."]}}